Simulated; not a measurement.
{"formula": "Zr5ZnAs3", "space_group": "P6_3/mcm", "property": "orbital make-up of the electronic states", "method": {"name": "r²SCAN, with Löwdin's projections of the states", "program": "our DFT code", "known_error": "In our tests on 61 crystals, our DFT code and VASP agreed within 0.05 eV on a centre and 1 point on a share nine times in ten, but another choice of orbitals often changes a share by 10 to 60% of itself, and typically moves a centre by 0.1 eV, or by 0.3 for an early metal's d and 0.7 for a metal's p."}, "notes": ["Our DFT code projects the states on free atoms' orbitals, made orthogonal by Löwdin's method, and our own script averages over energy, so counts and shares are approximate.", "A shell's centre is the mean energy of the middle 80% of its filled states, over all its element's atoms, and its marks are the means around their 10% and 90% points. Its count includes its share of the bonds, so a formally empty shell has one too.", "In our tests against measurement (in arXiv:1505.05245 and arXiv:2007.11150), r²SCAN put the d states of Zn and Cd 1.6 to 3.2 eV too high.", "Energies are from the Fermi level, and states are counted down to −17 eV. A shell may have gaps between its marks, so its centre is a mean and needn't be a level. Weight in a distant band can pull a mark far out, and the centre too.", "Densities of states are of both spins, and are converged to about 5%, except beside narrow peaks and in dips. Those at the Fermi level are averaged over about 0.1 eV, so beside a steep edge they take in its tail.", "The rest of the states lies in shells that aren't named, such as most elements' outer s, or in no orbital, as between the atoms. Most metals' empty p shells aren't projected on, so their neighbours' counts and shares take in part of that weight."], "values": {"filled_shells": {"Zr 4d": {"electrons_per_atom": 3.3, "centre_eV": -2.28, "lower_mark_eV": -6.5, "upper_mark_eV": -0.5}, "Zn 3d": {"electrons_per_atom": 9.9, "centre_eV": -7.73, "lower_mark_eV": -7.9, "upper_mark_eV": -7.5}, "As 4s": {"electrons_per_atom": 1.5, "centre_eV": -11.92, "lower_mark_eV": -12.5, "upper_mark_eV": -10.1}, "As 4p": {"electrons_per_atom": 3.7, "centre_eV": -4.06, "lower_mark_eV": -5.7, "upper_mark_eV": -2.6}}, "states_at_the_fermi_level_per_eV_per_atom": 0.39, "mean_states_per_eV_per_atom_in_ranges_from_the_fermi_level": {"−1.5 to 0 eV": 0.66, "−0.3 to 0 eV": 0.4, "0 to 0.3 eV": 0.43, "0 to 1.5 eV": 0.51}, "shares_at_the_fermi_level_percent": {"Zr 4d": 81, "As 4p": 7, "As 4s": 1, "the rest": 11}, "states_at_the_fermi_level_per_eV_per_atom_of_its_element": {"Zr 4d": 0.57, "Zn 3d": 0.014, "As 4s": 0.01, "As 4p": 0.081}}, "structure": {"cell": {"a": 8.248, "c": 5.643}, "sites": [["Zr", "4d", "1/3", "2/3", 0], ["Zr", "6g", 0.2758, 0, 0.25], ["Zn", "2b", 0, 0, 0], ["As", "6g", 0.6177, 0, 0.25]], "relaxed_in": "r²SCAN", "starting_structure": "a guess, made by putting other elements into another crystal's structure, and relaxing or resizing it with learned potentials"}, "ground_state": {"method": "r²SCAN", "program": "our DFT code", "energy_above_hull_meV_per_atom": 83, "magnetic_order": "none"}, "notes_on_the_results": {"notes": ["Within 1.5 eV of the Fermi level the density of states, per eV and atom and averaged over about 0.1 eV, is highest (0.92) at −1.25 eV. It stays above half of that from −1.83 to −0.33 eV, which reaches beyond those 1.5 eV. Within 1.5 eV of the Fermi level it is lowest (0.33) at +0.70 eV."]}, "run_times": {"this_property": ["Our DFT code, r²SCAN single point with density of states (18 atoms, 175 k-points, 972-point k-mesh for the density of states): 45 s on 16 vCPUs (Intel Xeon)."]}}